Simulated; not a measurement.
{"formula": "NaInGe2Cl8", "space_group": "P-1", "property": "refractive index and optical absorption", "method": {"name": "r²SCAN+rVV10 by independent particles, moved to HSE06's gap, without excitons, local fields, phonons or spin–orbit coupling", "program": "dft", "known_error": "In our tests on 54 crystals with direct gaps over 1.2 eV, it missed the refractive index measured below the gap by 3% on average, while Abbe numbers were about a quarter too high, and absorption near the edge was often only half the measured."}, "notes": ["Local fields would lower the index and the absorption most for light polarised perpendicular to its layers. In our tests on four layered semiconductors, that index less the one within the layers was 0.2 to 0.6 too high, so a large birefringence may be half the real one, and a small one many times too small or of the wrong sign.", "The onsets share the error of HSE06's gap. In our tests on 31 oxides and halides of Zn, Cd, Ga, In, Ge, Sn or Sb, HSE06's gap was nearly always narrower than the measured one, by 0.55 eV on average.", "Coordinates of k are in the reciprocal axes of the conventional cell.", "The remaining notes are on the crystal's structure and ground state.", "The gap of a halide in r²SCAN+rVV10 is typically 25 to 35% too narrow, by our tests."], "values": {"refractive_index_at_long_wavelengths": 1.93, "electronic_permittivity": 3.71, "refractive_index_at_589_nm": 1.99, "refractive_index_at_589_nm_by_polarisation": {"at 49° from a": 1.93, "at 24° from b": 2.0, "at 43° from a": 2.05}, "birefringence_at_long_wavelengths": 0.095, "birefringence_at_589_nm": 0.122, "abbe_number": 19, "onset_of_direct_absorption_at_1_per_μm_eV": 3.79, "onset_above_band_gap_eV": 0.04, "onset_of_direct_absorption_at_10_per_μm_eV": 3.92, "direct_absorption_at_589_nm_per_μm": 0, "efficiency_of_an_ideal_solar_cell_0.5_μm_thick_by_direct_absorption_percent": 0.3}, "structure": {"cell": {"a": 5.904, "b": 6.812, "c": 7.87, "alpha": 92.45, "beta": 93.87, "gamma": 92.82}, "sites": [["Na", "1a", 0, 0, 0], ["In", "1b", 0, 0, 0.5], ["Ge", "2i", 0.4806, 0.5741, 0.2529], ["Cl", "2i", 0.2142, 0.1733, 0.2908], ["Cl", "2i", 0.2156, 0.6866, 0.4567], ["Cl", "2i", 0.259, 0.6528, 0.018], ["Cl", "2i", 0.2936, 0.1079, 0.7522]], "relaxed_in": "r²SCAN+rVV10", "starting_structure": "a calculated one from the Alexandria database"}, "ground_state": {"method": "r²SCAN+rVV10", "program": "dft", "energy_above_hull_meV_per_atom": 40, "magnetic_order": "none"}, "notes_on_the_results": {"notes": ["Every transition is moved up by 0.61 eV, which makes the least direct gap 3.79 eV, as in HSE06. The band gap in HSE06 is 3.75 eV, and without phonons nothing is absorbed between the two.", "The transition across r²SCAN+rVV10's least direct gap, at a point near k = (0.3, 0.26, −0.51), is weak: its Kane energy 2|p|²/m is 0.69 eV, as a mean over polarisations. The first transition at that point whose mean Kane energy is 1 eV or more lies 1.34 eV higher.", "Some polarisation reaches 1 per μm at 3.79 eV, and at 3.94 eV all of them do, a spread of 0.16 eV. The first polarisation lies at 48° from a and the last at 36° from c, 83° apart.", "Up to 11 eV, the mean ε₂, smoothed by 0.1 eV, has peaks of 2.0 at 4.1 eV, 4.5 at 5.4 eV and 5.4 at 6.7 eV."]}, "run_times": {"this_property": ["HSE06 single point with band energies (12 atoms, 20 k-points, bands at 11 k-points): 25 s on 16 vCPUs (Intel Xeon).", "r²SCAN+rVV10 single point with independent-particle optics (12 atoms, 60 k-points, 110 bands, k·p interpolation between the k-points): 29 s on 16 vCPUs (Intel Xeon).", "r²SCAN+rVV10 single point with independent-particle optics (12 atoms, 60 k-points, 1 k-point for the optics, 25 empty bands): 21 s on 16 vCPUs (Intel Xeon).", "Together these used 20 vCPU-minutes."]}}